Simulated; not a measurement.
{"step": "C2H5* + O* → C2H4* + OH*", "face": "Pt(111)", "about": "Part of a network of reactions for the thermal atomic layer deposition of Pt on itself. The slab was cut from the crystal at rev-vdW-DF2's lattice (a = 3.954 Å), and is 6.8 Å thick, with its lowest 50% of atoms held. In rev-vdW-DF2's tests of this slab with Cl, CO and an adatom, a finer k-mesh than the energies' moved an energy of adsorption by up to 0.02 eV (1.5%), a wider cell (where the site was the same) by 0.03 eV (1.7%), and more held layers by 0.04 eV (2.7%), where the percentages are of those energies' mean size.", "method": "Plane-wave PAW DFT in our DFT code. rev-vdW-DF2 made the structures and vibrations, from starts that learned potentials proposed, and r²SCAN+rVV10, optB88-vdW and RPBE are single points on those structures. optB88-vdW is close kin to rev-vdW-DF2, so their agreement shows little, and RPBE has no dispersion, so it binds large fragments too weakly. A star marks what is adsorbed. Each fragment is alone in its cell on a clean face, where a film that grows is crowded and rough. Energies are electronic, with no zero-point energy unless they say so. The slab is Pt76, with its lowest 38 atoms held, in a cell of 1.29 nm² by 25 Å, with a dipole correction. Its k-mesh is 2×2 shifted for structures and 3×3 shifted for energies, which are extrapolated from a Gaussian smearing of 0.2 eV. Each energy had a search for lower electronic states. rev-vdW-DF2's also tested for a magnet, and the other methods have spin only where it found one. Wavenumbers are with the slab held still, so by the reduced mass the stretch of a bond to one of its atoms is too low, by up to about half where that atom is much the lighter. Reactants and products are each at their lowest found, and apart, from runs that aren't among those timed here. Atoms count as bonded within 1.22 times the sum of their covalent radii plus 0.1 Å, and hollows of different stacking aren't told apart.", "search": "The learned potential PET-MAD began 18 scans and 40 guesses with the bonds half made, and refined the lowest, which it also tried at 24 other places. Another learned potential climbed from 32 copies of the lowest tops. DFT tried 3 of the lowest paths, and a lower one may exist. Moves between sites and conformers are taken to be faster than the step. One calculator jumped between all these structures, which is the likely cause of any warning on its trajectory's energy.", "known_errors": ["Against 15 barriers of small molecules on Ru, Rh, Ir and NiAl, derived from measurements (three are those of functionals that match molecular beams, one of them RPBE), the mean absolute error was 0.41 eV (46% of the mean size) in rev-vdW-DF2, 0.50 (55%) in r²SCAN+rVV10, 0.35 (39%) in optB88-vdW and 0.16 (18%) in RPBE. On average rev-vdW-DF2 put the 7 from the gas 0.56 eV (77%) too low, the 5 splittings on the surface 0.29 eV (31%) too low and the 3 recombinations 0.28 eV (22%) too high. In rev-vdW-DF2, 29 differences between them of over 0.2 eV (0.87 on average) were 58% off, and 86% had the right sign. So rev-vdW-DF2 missed our pass mark (0.2 eV and 25%, with differences under 50% off and 85% right in sign). RPBE met it. Trends between faces are barely tested. No measured case had a halogen, a precursor or a large ligand, or was on Mo or a silicide.", "A random 162 steps were searched again on PET-MAD alone, about three times as hard and from another seed. In rev-vdW-DF2 its top was over 0.1 eV lower (about 14% of a typical barrier) in 24, and that much higher in 11. Only 10 of the lower ones were converged saddles that lead to the products, and those were at most 0.5 eV lower.", "As a test of the program alone, VASP made r²SCAN+rVV10 single points on the same structures for 1099 steps of smaller fragments without spin. Its barriers differed from our DFT code's by a mean 0.004 eV (0.6% of their mean size), and by at most 0.03."], "outcome": "The top is a saddle that was converged on DFT's forces, with a negative curvature along its mode. DFT relaxations from its two sides gave the structures before and after it. Those could stop at 0.05 eV/Å, so either may be a shelf and no true minimum.", "top_above_the_reactants_eV": {"rev-vdW-DF2": 1.19, "r²SCAN+rVV10": 1.24, "optB88-vdW": 1.29, "RPBE": 1.38, "range": "0.19 eV, 15% of their mean size (0.10 eV without RPBE)"}, "reaction_energy_eV": {"rev-vdW-DF2": -0.26, "r²SCAN+rVV10": -0.26, "optB88-vdW": -0.21, "RPBE": -0.16, "range": "0.10 eV, 45% of their mean size (0.05 eV without RPBE)", "signs": "agree"}, "rates": {"about": "By transition-state theory, at kT/h over the highest in free energy of the top and the two sides, with no tunnelling, diffusion or count of equivalent paths. Where two fragments meet, a constant is per site, and is to be multiplied by both coverages. The adsorbate's atoms vibrate harmonically on a rigid slab, with imaginary modes and those under 50 cm⁻¹ raised to that, which understates the entropy of what is loosely bound.", "°C": [200, 300, 400], "forward": {"rev-vdW-DF2_zero_point_change_to_the_top_eV": -0.14, "rev-vdW-DF2_prefactor_over_the_top_at_300_°C_per_s": "7.0e+11", "log10_rate_constant_per_s": {"rev-vdW-DF2": [0.7, 2.7, 4.1], "r²SCAN+rVV10": [0.2, 2.2, 3.7], "optB88-vdW": [-0.4, 1.8, 3.3], "RPBE": [-1.4, 0.9, 2.6], "range": [2.1, 1.8, 1.5], "range_without_RPBE": [1.1, 0.9, 0.8]}}, "backward": {"rev-vdW-DF2_zero_point_change_to_the_top_eV": -0.15, "rev-vdW-DF2_prefactor_over_the_top_at_300_°C_per_s": "3.1e+12", "log10_rate_constant_per_s": {"rev-vdW-DF2": [-1.4, 1.1, 2.8], "r²SCAN+rVV10": [-2.0, 0.6, 2.4], "optB88-vdW": [-2.0, 0.6, 2.4], "RPBE": [-2.5, 0.2, 2.0], "range": [1.1, 0.9, 0.8], "range_without_RPBE": [0.6, 0.5, 0.4]}}}, "in_rev-vdW-DF2": {"apart": {"C2H5*": "C to 1 Pt", "O*": "O to 3 Pt", "C2H4*": "C to 1 Pt (×2)", "OH*": "O to 2 Pt"}, "along_the_path": {"before": {"eV_against_the_top_on_the_structures_mesh": -1.16, "parting_C4–H5_Å": 1.1, "forming_H5–O8_Å": 3.25, "bonded": "C to 1 Pt; O to 3 Pt"}, "top": {"eV_against_the_top_on_the_structures_mesh": 0.0, "parting_C4–H5_Å": 1.33, "forming_H5–O8_Å": 1.47, "bonded": "C to 1 Pt (×2); H to 1 Pt; O to 2 Pt"}, "after": {"eV_against_the_top_on_the_structures_mesh": -1.17, "parting_C4–H5_Å": 2.25, "forming_H5–O8_Å": 0.98, "bonded": "C to 1 Pt (×2); O to 2 Pt"}}, "at_the_top": {"bonds_to_the_slab_Å": {"C1–Pt(s)": [2.1], "C4–Pt(s)": [2.34], "H5–Pt(s)": [1.91], "O8–Pt(s)": [2.02, 2.02]}, "own_bonds_Å": {"C1–H2": 1.1, "C1–H3": 1.1, "C1–C4": 1.5, "C4–H5": 1.33, "C4–H6": 1.11, "C4–H7": 1.1}, "bader_charge_e": -0.49, "bader_charges_e": {"C1": -0.05, "H2": 0.04, "H3": 0.04, "C4": -0.18, "H5": 0.27, "H6": 0.08, "H7": 0.06, "O8": -0.76}, "work_function_eV": {"clean": 5.95, "with_it": 5.44}, "d_band_centre_of_the_bonded_atoms_when_clean_eV": -2.18, "largest_move_of_a_slab_atom_Å": 0.23, "wavenumbers_cm-1": "1115i 132 176 189 293 363 406 492 506 627 691 892 948 999 1057 1172 1184 1274 1395 1467 2898 2963 3000 3036", "structure_Å": "C1 0.00 0.00 2.19; H2 -0.96 0.37 2.58; H3 0.25 -0.98 2.61; C4 1.11 1.00 2.31; H5 2.18 0.54 1.67; H6 1.77 0.81 3.18; H7 0.78 2.04 2.38; O8 3.15 -0.54 1.43; Pt(s) -0.42 -0.36 0.16; Pt(s) 1.65 1.46 0.08; Pt(s) 2.16 -1.63 0.03; Pt(s) 4.47 0.15 0.07"}}, "run_times": ["a search for a fragment's poses with the learned potential PET-MAD (83 atoms): 139 s on 16 vCPUs (AMD EPYC).", "a search for a step's saddles with the learned potential PET-MAD (84 atoms): 1,745 s on 16 vCPUs (AMD EPYC).", "rev-vdW-DF2 search for a saddle and its ends in our DFT code, with the learned potential PET-MAD choosing the steps (84 atoms): 1,991 s on 16 vCPUs (Intel Xeon).", "rev-vdW-DF2 relaxation of a slab in our DFT code (76 atoms): 85 s on 16 vCPUs (Intel Xeon).", "rev-vdW-DF2 single point on a slab in our DFT code, with a search for lower electronic states, 3 runs (76 to 84 atoms): 26 to 948 s each on 16 vCPUs (AMD EPYC, Intel Xeon).", "r²SCAN+rVV10 single point on a slab in our DFT code, with a search for lower electronic states, 2 runs (76 to 84 atoms): 201 to 856 s each on 16 vCPUs (AMD EPYC, Intel Xeon).", "optB88-vdW single point on a slab in our DFT code, with a search for lower electronic states, 2 runs (76 to 84 atoms): 106 to 185 s each on 16 vCPUs (AMD EPYC, Intel Xeon).", "RPBE single point on a slab in our DFT code, with a search for lower electronic states, 2 runs (76 to 84 atoms): 88 to 103 s each on 16 vCPUs (AMD EPYC, Intel Xeon).", "searches for saddles and their ends with a learned potential, and not DFT (84 atoms): 21 s on one shared H100.", "rev-vdW-DF2 force constants of an adsorbate by finite differences in our DFT code, 2 runs (84 atoms): 662 to 1,245 s each on 16 vCPUs (AMD EPYC, Intel Xeon)."]}